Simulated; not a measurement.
{"formula": "LaCuZnAs2", "space_group": "P3m1", "property": "band gap under pressure", "method": {"name": "r²SCAN, from cells of slightly less and more volume with the shape and atoms relaxed, at 0 K", "program": "dft", "known_error": "In our tests of r²SCAN on nine mostly stiff crystals without moments, the gap's dE/d ln V was on average 1.0 eV from the measured one and its dE/dP 7 meV per GPa, though a soft crystal's error per GPa can be many times that."}, "caution": "The crystal's structure or ground state is in some doubt; see the notes after the results.", "structure": {"cell": {"a": 4.194, "c": 6.946}, "sites": [["La", "1a", 0, 0, 0], ["Cu", "1b", "1/3", "2/3", 0.3428], ["Zn", "1c", "2/3", "1/3", 0.6093], ["As", "1b", "1/3", "2/3", 0.7192], ["As", "1c", "2/3", "1/3", 0.2527]], "relaxed_in": "r²SCAN", "starting_structure": "a guess, made by putting other elements into another crystal's structure, and relaxing or resizing it with learned potentials"}, "values": {"gap_slope_with_pressure_meV_per_GPa": -24.2, "gap_slope_with_log_volume_eV": 1.94, "least_direct_gap_slope_with_log_volume_eV": -2.38, "hydrostatic_bulk_modulus_GPa": 80.2}, "ground_state": {"method": "r²SCAN", "program": "dft", "energy_above_hull_meV_per_atom": 2, "band_gap_eV": 0.29, "magnetic_order": "none"}, "notes_on_the_results": {"notes": ["With 1% less and more volume (steps of 0.01 in ln V), and the shape and atoms relaxed, the pressure changes by +0.82 and −0.78 GPa, which is a bulk modulus of 80.2 GPa. Each 1% of volume changes a by 0.34% and c by 0.33%.", "The r²SCAN gap changes by −20 meV when squeezed and by +19 meV when stretched, so dE/d ln V is 1.94 eV and dE/dP is −24.2 meV per GPa.", "The least direct gap changes by +23 meV when squeezed and by −24 meV when stretched, so its dE/d ln V is −2.38 eV and its dE/dP is 29.7 meV per GPa.", "The remaining notes are on the crystal's structure and ground state.", "In r²SCAN, a gap as narrow as this crystal's is often half the real one, or less."]}, "run_times": {"this_property": ["r²SCAN relaxation in a fixed cell, 5 runs (5 atoms, 450 k-points): from 16 s (1 step) to 35 s (4 steps) on 4 vCPUs (AMD EPYC), summing to 2.1 min.", "r²SCAN single point with band energies, 3 runs (5 atoms, 243 k-points, bands at 174 k-points): 21 s each on 4 vCPUs (AMD EPYC), summing to 63 s.", "Together these used 13 vCPU-minutes."]}}